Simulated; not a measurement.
{"formula": "CsRhPbH6", "space_group": "P3m1", "property": "effective masses", "method": {"name": "r²SCAN without spin–orbit coupling or phonons, as the bare bands' conductivity masses, averaged over each edge's carriers at 300 K", "program": "The DFT code and BoltzTraP2 26.3.1", "known_error": "We have no test on the edges of a gap that may lie between d levels, whose masses depend strongly on the functional."}, "notes": ["A carrier's mass is the harmonic mean over directions.", "The distance to the next band is the least at one k-point, among the states within 0.1 eV of the edge.", "Spin–orbit coupling on its heavy atoms can change the masses markedly.", "Coordinates of k are in the reciprocal axes of the conventional cell.", "The remaining notes are on the crystal's structure and ground state.", "The gap in r²SCAN is typically 20 to 30% too narrow, by our tests."], "structure": {"cell": {"a": 5.154, "c": 6.13}, "sites": [["Cs", "1a", 0, 0, 0], ["Rh", "1b", "1/3", "2/3", 0.4228], ["Pb", "1c", "2/3", "1/3", 0.5305], ["H", "3d", 0.183, 0.817, 0.5734], ["H", "3d", 0.485, 0.515, 0.257]], "relaxed_in": "r²SCAN", "starting_structure": "a calculated one from the Alexandria database"}, "values": {"electron_mass_mₑ": 0.81, "electron_masses_by_direction_mₑ": {"in the ab plane": 0.57, "along c": 4.7}, "electron_density_of_states_mass_mₑ": 2.7, "effective_density_of_conduction_states_at_300_K_per_cm3": 1.1e+20, "conduction_bottom_at": "L", "distance_to_the_next_conduction_band_eV": 1.79, "hole_mass_mₑ": 2.8, "hole_masses_by_direction_mₑ": {"in the ab plane": 2.7, "along c": 3.0}, "hole_density_of_states_mass_mₑ": 8.4, "effective_density_of_valence_states_at_300_K_per_cm3": 6.1e+20, "valence_top_at": "near k = (0.22, 0.22, 0)", "distance_to_the_next_valence_band_eV": 0.88}, "ground_state": {"method": "r²SCAN", "program": "dft", "energy_above_hull_meV_per_atom": 44, "magnetic_order": "none"}, "run_times": {"this_property": ["r²SCAN single point with band energies, 2 runs (9 atoms, 100 k-points): 5 s (bands at 1 k-point) and 17 s (bands at 55 k-points) on 4 vCPUs (Intel Xeon).", "r²SCAN single point with band energies, 4 runs (9 atoms, 100 k-points): from 6 s (bands at 272 k-points) to 12 s (bands at 320 k-points) on 16 vCPUs (Intel Xeon), summing to 36 s.", "BoltzTraP2, band interpolation and Boltzmann transport (9 atoms, 2 bands, 540 irreducible k-points): 6 s on 4 vCPUs (AMD EPYC).", "Together these used 11 vCPU-minutes."]}}